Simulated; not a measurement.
{"formula": "Hf4BC2", "space_group": "Cmcm", "property": "orbital make-up of the electronic states", "method": {"name": "r²SCAN, with Löwdin's projections of the states", "program": "our DFT code", "known_error": "In our tests on 61 crystals, our DFT code and VASP agreed within 0.05 eV on a centre and 1 point on a share nine times in ten, but another choice of orbitals often changes a share by 10 to 60% of itself, and typically moves a centre by 0.1 eV, or by 0.3 for an early metal's d and 0.7 for a metal's p."}, "notes": ["Our DFT code projects the states on free atoms' orbitals, made orthogonal by Löwdin's method, and our own script averages over energy, so counts and shares are approximate.", "A shell's centre is the mean energy of the middle 80% of its filled states, over all its element's atoms, and its marks are the means around their 10% and 90% points. Its count includes its share of the bonds, so a formally empty shell has one too.", "Energies are from the Fermi level, and states are counted down to −17 eV. A shell may have gaps between its marks, so its centre is a mean and needn't be a level. Weight in a distant band can pull a mark far out, and the centre too.", "Densities of states are of both spins, and are converged to about 5%, except beside narrow peaks and in dips. Those at the Fermi level are averaged over about 0.1 eV, so beside a steep edge they take in its tail.", "The rest of the states lies in shells that aren't named, such as most elements' outer s, or in no orbital, as between the atoms. Most metals' empty p shells aren't projected on, so their neighbours' counts and shares take in part of that weight.", "These states are calculated without spin–orbit coupling, which would split Hf 5d."], "structure": {"cell": {"a": 3.304, "b": 10.834, "c": 11.161}, "sites": [["Hf", "4a", 0, 0, 0], ["Hf", "4c", 0, 0.4481, 0.25], ["Hf", "8f", 0, 0.2698, 0.6167], ["B", "4c", 0, 0.1082, 0.25], ["C", "8f", 0, 0.3632, 0.0619]], "relaxed_in": "r²SCAN", "starting_structure": "a calculated one from the Alexandria database"}, "values": {"filled_shells": {"Hf 5d": {"electrons_per_atom": 2.9, "centre_eV": -2.83, "lower_mark_eV": null, "upper_mark_eV": -0.5}, "B 2p": {"electrons_per_atom": 2.7, "centre_eV": -2.18, "lower_mark_eV": -4.4, "upper_mark_eV": -0.9}, "C 2p": {"electrons_per_atom": 3.3, "centre_eV": -3.31, "lower_mark_eV": -5.1, "upper_mark_eV": -1.9}}, "states_at_the_fermi_level_per_eV_per_atom": 0.42, "mean_states_per_eV_per_atom_in_ranges_from_the_fermi_level": {"−1.5 to 0 eV": 0.36, "−0.3 to 0 eV": 0.4, "0 to 0.3 eV": 0.39, "0 to 1.5 eV": 0.31}, "shares_at_the_fermi_level_percent": {"Hf 5d": 78, "B 2p": 9, "C 2p": 7, "the rest": 6}, "states_at_the_fermi_level_per_eV_per_atom_of_its_element": {"Hf 5d": 0.57, "B 2p": 0.25, "C 2p": 0.098}}, "ground_state": {"method": "r²SCAN", "program": "our DFT code", "energy_above_hull_meV_per_atom": 85, "magnetic_order": "none"}, "notes_on_the_results": {"notes": ["Part of Hf 5d lies far down, among the s bands, which pull its lower mark down to −8.0 eV, so that isn't given as a value.", "Within 1.5 eV of the Fermi level the density of states, per eV and atom and averaged over about 0.1 eV, is highest (0.52) at −0.90 eV. It stays above half of that from −1.08 to +0.93 eV. Within 1.5 eV of the Fermi level it is lowest (0.14) at −1.35 eV."]}, "run_times": {"this_property": ["Our DFT code, r²SCAN single point with density of states (14 atoms, 484 k-points, 2,646-point k-mesh for the density of states): 2.0 min on 16 vCPUs (Intel Xeon)."]}}